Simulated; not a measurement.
{"formula": "CaCu3Si2", "space_group": "C2/m", "property": "electric field gradients and quadrupole couplings", "method": {"name": "r²SCAN", "program": "dft", "known_error": "In our tests on 74 crystals, 83 quadrupole couplings of various elements lay typically 10% from the measured ones, and within 25% four times in five, though small ones can be far off."}, "notes": ["The gradients are for atoms at rest. Vzz is the tensor's principal value of largest size. A coupling is the size of eQVzz/h, for the isotope's tabulated quadrupole moment Q (Stone, IAEA, INDC(NDS)-0833, 2021). A site's number counts its element's sites in the structure's order."], "caution": "Some of these results are doubtful; see the notes after them.", "values": {"sites": {"Ca": {"Vzz_1e21_V_per_m2": -0.26, "asymmetry": 0.15, "isotope": "43Ca", "quadrupole_coupling_size_MHz": 0.26, "highest_NQR_line_MHz": 0.056}, "Cu1": {"Vzz_1e21_V_per_m2": -0.61, "asymmetry": 0.37, "Vzz_axis": "at 57° to its shortest bond (to Si)", "isotope": "63Cu", "quadrupole_coupling_size_MHz": 3.25, "highest_NQR_line_MHz": 1.66}, "Cu2": {"Vzz_1e21_V_per_m2": -0.93, "asymmetry": 0.0, "Vzz_axis": "towards a neighbouring Si", "isotope": "63Cu", "quadrupole_coupling_size_MHz": 4.97, "highest_NQR_line_MHz": 2.49}, "Cu3": {"Vzz_1e21_V_per_m2": -2.32, "asymmetry": 0.88, "Vzz_axis": "along its bonds to Cu and Si", "isotope": "63Cu", "quadrupole_coupling_size_MHz": 12.3, "highest_NQR_line_MHz": 6.92}, "Si1": {"Vzz_1e21_V_per_m2": -0.83, "asymmetry": 0.3}, "Si2": {"Vzz_1e21_V_per_m2": 1.68, "asymmetry": 0.59}}}, "structure": {"cell": {"a": 14.869, "b": 3.895, "c": 7.121, "beta": 114.17}, "sites": [["Ca", "4i", 0.1538, 0, 0.0711], ["Cu", "4i", 0.0338, 0, 0.3647], ["Cu", "4i", 0.3173, 0, 0.5581], ["Cu", "4i", 0.4087, 0, 0.3361], ["Si", "4i", 0.1855, 0, 0.6625], ["Si", "4i", 0.4809, 0, 0.8236]], "relaxed_in": "r²SCAN", "starting_structure": "a calculated one from the Alexandria database"}, "ground_state": {"method": "r²SCAN", "program": "dft", "energy_above_hull_meV_per_atom": 57, "magnetic_order": "none"}, "notes_on_the_results": {"notes": ["At Cu1, a coarser mesh of k-points changes the gradient by 9%.", "By Löwdin's projections, Cu1's d orbitals hold 9.71 electrons, and dxy + dx²−y² − (dxz + dyz)/2 − dz² is +0.02, with z along the axis of Vzz; Cu2's d orbitals hold 9.70 electrons, and dxy + dx²−y² − (dxz + dyz)/2 − dz² is +0.03, with z along the axis of Vzz; Cu3's d orbitals hold 9.71 electrons, and dxy + dx²−y² − (dxz + dyz)/2 − dz² is +0.04, with z along the axis of Vzz. These counts move charge from anions to cations, so they compare only between sites with like neighbours, and to about 0.03 electron. A positive imbalance makes Vzz more positive, but uneven p orbitals, which aren't counted, often outweigh it.", "At Ca, Si1 and Si2, a coarser mesh of k-points may change the gradient by up to a quarter, or by 0.04 × 10²¹ V/m² where it is small.", "Where the asymmetry is near 1, Vzz's sign and axis say little."]}, "run_times": {"this_property": ["r²SCAN single point with electric field gradients, 2 runs (12 atoms): 14 s (525 k-points) and 26 s (1,024 k-points) on 16 vCPUs (AMD EPYC).", "r²SCAN single point (12 atoms, 525 k-points): 21 s on 16 vCPUs (AMD EPYC).", "Together these used 16 vCPU-minutes."]}}